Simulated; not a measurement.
{"formula": "Ba2V2Te2O11", "space_group": "P2_1/m", "property": "relaxed structure and ground state", "method": {"name": "HSEsol", "program": "dft", "in_general": "The crystal is relaxed with density functional theory in a plane-wave PAW code, using HSEsol, a hybrid of PBEsol with a quarter of exact exchange at short range, with spin. DFT starts from a learned potential's guess (PET-MAD or PET-OMat) where that lies near the starting structure, and from the starting structure too where the guess goes far. A few collinear magnetic orders are tried wherever a moment survives, and the relaxation keeps the starting symmetry unless such an order lowers it. All this is at 0 K, for perfectly ordered crystals, without zero-point energy, spin–orbit coupling, a Hubbard U or long-range dispersion forces. Here r²SCAN relaxes each crystal first and searches its magnetic orders. HSEsol then relaxes it again on a coarser k-mesh, and its energy is corrected to the usual mesh by the change that r²SCAN shows between the two. In HSE06, where we tested it, that leaves an error of about 2 meV per atom in an insulator, and up to 20 in a metal. Where both functionals give a crystal no moments and a gap of over 0.15 eV, and r²SCAN shows that the coarser mesh displaces its structure, that is corrected in the same way.", "caveats": ["HSEsol keeps HSE06's screening length, which HSE06's authors chose partly by its agreement with 13 solids' measured band gaps, and this crystal may have been among them."]}, "structure": {"cell": {"a": 7.448, "b": 7.606, "c": 9.509, "beta": 93.83}, "sites": [["Ba", "2e", 0.1299, 0.25, 0.3552], ["Ba", "2e", 0.8657, 0.25, 0.9269], ["V", "2e", 0.3898, 0.25, 0.0769], ["V", "2e", 0.6845, 0.25, 0.5124], ["Te", "4f", 0.2899, 0.0358, 0.7393], ["O", "2e", 0.1985, 0.25, 0.6466], ["O", "2e", 0.3388, 0.25, 0.8907], ["O", "2e", 0.4846, 0.25, 0.4334], ["O", "2e", 0.6159, 0.25, 0.1186], ["O", "2e", 0.6771, 0.25, 0.6826], ["O", "4f", 0.0818, 0.5186, 0.8206], ["O", "4f", 0.1957, 0.5679, 0.5519], ["O", "4f", 0.2975, 0.0756, 0.1442]], "relaxed_in": "HSEsol", "starting_structure": "a measured one from the Crystallography Open Database", "before_relaxation": {"space_group": "P2_1/m", "cell": {"a": 7.508, "b": 7.669, "c": 9.571, "beta": 93.57}, "sites": [["Ba", "2e", 0.128, 0.25, 0.3601], ["Ba", "2e", 0.8707, 0.25, 0.9299], ["V", "2e", 0.3898, 0.25, 0.077], ["V", "2e", 0.6846, 0.25, 0.5144], ["Te", "4f", 0.2884, 0.0362, 0.739], ["O", "2e", 0.1929, 0.25, 0.6481], ["O", "2e", 0.3382, 0.25, 0.8904], ["O", "2e", 0.4839, 0.25, 0.437], ["O", "2e", 0.6163, 0.25, 0.1204], ["O", "2e", 0.6766, 0.25, 0.6842], ["O", "4f", 0.0812, 0.5203, 0.8214], ["O", "4f", 0.1947, 0.5665, 0.5503], ["O", "4f", 0.2966, 0.0747, 0.1442]]}}, "values": {"volume_Å3_per_atom": 15.81, "density_g_per_cm3": 4.99, "formation_energy_eV_per_atom": -2.262, "band_gap_eV": 4.59, "least_direct_gap_eV": 4.64, "magnetic_order": "none"}, "measured": ["Measured at an unlisted temperature: a = 7.508 Å, b = 7.669 Å, c = 9.571 Å and β = 93.57° (Zhang et al., Inorganic Chemistry, 2010; COD 4317374). The relaxed volume is 2.3% smaller. In the measured cell, the relaxed fractional coordinates put every atom within 0.05 Å of its measured place."], "notes_on_the_results": {"notes": ["Relaxed Ba₂V₂Te₂O₁₁: space group P2_1/m, 34 atoms in the primitive cell, 15.81 Å³ per atom, 4.99 g/cm³", "Neighbours: Ba1 has 10 O at 2.70 to 3.08 Å. Ba2 has 8 O at 2.63 to 2.98 Å [1 more O at 3.56 Å]. V1 and V2 have 4 O at 1.62 to 1.79 Å [VO₄ tetrahedron, angles 102 to 113°]. Te has 4 O at 1.83 to 2.19 Å. O1 has 2 Te at 1.95 Å (113° apart) and 1 Ba at 2.78 Å. O2 has 1 V at 1.79 Å and 2 Te at 2.19 Å. O3, O4 and O5 have 1 V at 1.62 to 1.70 Å and 1 Ba at 2.63 to 2.70 Å. O6 has 1 Te at 1.83 Å and 3 Ba (2 at 2.83 and 1 at 2.98 Å). O7 has 1 V at 1.78 Å, 1 Te at 2.03 Å (V–O–Te 117°) and 2 Ba at 2.98 and 3.08 Å. O8 has 1 V at 1.64 Å and 2 Ba at 2.77 and 2.82 Å. The shortest Ba–V distance is 3.38 Å.", "Formation energy: −2.262 eV per atom, from bcc Ba (space group Im-3m), bcc V (space group Im-3m, ferromagnetic in the lowest state that our search found in HSEsol, unlike the real metal), trigonal Te (space group P3_121) and O₂ molecules.", "Magnetism: no moments.", "r²SCAN had relaxed the crystal to 16.34 Å³ per atom.", "Band gap (HSEsol): 4.59 eV, indirect, from the zone-boundary point k = (0.5, 0, 0) to the zone-boundary point k = (0.5, 0, −0.5). The least direct gap is 4.64 eV, at the zone-boundary point k = (0.5, 0, 0). On this structure r²SCAN's gap is 3.60 eV, and its least direct gap is 3.62 eV. Here k is in the reciprocal axes of the conventional cell."]}, "run_times": {"this_calculation": ["The learned potential PET-OMat, first guess at the structure, which DFT may not use (34 atoms): 14 s on 4 vCPUs (Intel Xeon).", "r²SCAN single point, 3 runs (34 atoms): from 13 s (3×3×3 k-mesh, spin-polarised) to 16 s (72 k-points) on 16 vCPUs (AMD EPYC), summing to 43 s.", "r²SCAN single point (34 atoms, 8 k-points): 9 s on 4 vCPUs (AMD EPYC).", "r²SCAN relaxation (34 atoms, 3×3×3 k-mesh, 9 steps): 20 s on 16 vCPUs (AMD EPYC).", "HSEsol relaxation (34 atoms, 8 k-points, 9 steps): 14 min on 16 vCPUs (AMD EPYC).", "r²SCAN single point with band energies, 3 runs (34 atoms, 3×3×3 k-mesh): from 8 s (bands at 17 k-points) to 17 s (bands at 70 k-points) on 16 vCPUs (AMD EPYC), summing to 38 s.", "HSEsol single point with band energies (34 atoms, 12 k-points, bands at 2 k-points): 1.9 min on 16 vCPUs (AMD EPYC).", "Together these used 4.6 vCPU-hours."]}}